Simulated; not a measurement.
{"formula": "Rb3LaBr6", "space_group": "P2_1/c", "property": "spin–orbit splittings at the band edges", "method": {"name": "r²SCAN with spin–orbit coupling", "program": "dft", "known_error": "In our tests on 11 semiconductors with no atom heavier than tellurium, r²SCAN's split-off energies were typically 5% under the measured ones (in Carrier and Wei, arXiv:cond-mat/0403409), while its gaps are usually too narrow, and its spin splittings have had only one test against measurement (Sakano et al., arXiv:1205.3005)."}, "notes": ["The bands, and so the gap, were made self-consistent with spin–orbit coupling, with no atom moved.", "The crystal has an inversion, which with time reversal keeps every level twofold, so no band's spins are split.", "Coordinates of k are in the reciprocal axes of the conventional cell.", "The remaining notes are on the crystal's structure and ground state.", "The gap of a halide in r²SCAN+rVV10 is typically 25 to 35% too narrow, by our tests."], "structure": {"cell": {"a": 7.918, "b": 8.779, "c": 13.469, "beta": 122.23}, "sites": [["Rb", "2a", 0, 0, 0], ["Rb", "4e", 0.2041, 0.0892, 0.7427], ["La", "2d", 0.5, 0, 0.5], ["Br", "4e", 0.1411, 0.1704, 0.4452], ["Br", "4e", 0.2636, 0.7163, 0.4212], ["Br", "4e", 0.4086, 0.0632, 0.2626]], "relaxed_in": "r²SCAN+rVV10", "starting_structure": "a calculated one from the Alexandria database"}, "values": {"r²SCAN_gap_without_the_coupling_eV": 4.62, "r²SCAN_gap_with_the_coupling_eV": 4.47, "valence_top_at": "zone-boundary point k = (0, 0.5, 0.5)", "conduction_bottom_at": "zone-boundary point k = (0.5, 0, 0)", "valence_spin_splitting_meV": 0, "valence_spin_splitting_coefficient_α_eV_Å": 0, "conduction_spin_splitting_meV": 0, "conduction_spin_splitting_coefficient_α_eV_Å": 0}, "ground_state": {"method": "r²SCAN+rVV10", "program": "dft", "energy_above_hull_meV_per_atom": 47, "magnetic_order": "none"}, "notes_on_the_results": {"notes": ["Without the coupling, neither edge is a threefold level that lies clear of the other bands, so no split-off energy is given.", "The remaining notes are on the crystal's structure and ground state.", "Another structure of this formula, one from the Materials Project in space group P2_1/c too but with its atoms arranged differently, lies 11 meV per atom below the crystal."]}, "run_times": {"this_property": ["r²SCAN single point (20 atoms, 12 k-points): 17 s on 4 vCPUs (Intel Xeon).", "r²SCAN single point (20 atoms, 60 k-points): 10 s on 16 vCPUs (Intel Xeon).", "r²SCAN single point with band energies, 2 runs (20 atoms, 12 k-points, bands at 57 k-points): 28 to 44 s each on 16 vCPUs (Intel Xeon).", "r²SCAN+SOC single point with band energies (20 atoms, 12 k-points, with a search for the band edges over many further k-points): 55 s on 16 vCPUs (Intel Xeon).", "Together these used 38 vCPU-minutes."]}}